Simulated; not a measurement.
{"formula": "RuOF2", "space_group": "Immm", "property": "electric field gradients and quadrupole couplings", "method": {"name": "r²SCAN+rVV10", "program": "dft", "known_error": "In our tests on 74 crystals, none a known magnet or with a U, 83 quadrupole couplings lay typically 10% from the measured ones, but small ones can be far off, and in four salts with nearly degenerate d orbitals Fe's Mössbauer splittings were mostly 1.6 to 3 times too large."}, "notes": ["The gradients are for atoms at rest. Vzz is the tensor's principal value of largest size. A coupling is the size of eQVzz/h, for the isotope's tabulated quadrupole moment Q (Stone, IAEA, INDC(NDS)-0833, 2021).", "The gradients are those of the magnetic state, whose order, uneven filling of the orbitals or slight distortion can give a site a gradient or an asymmetry that the structure's symmetry forbids. Where it makes a site's atoms differ, the largest is given. An NQR line leaves out the hyperfine field of that order, which would split it.", "The remaining notes are on the crystal's structure and ground state.", "Without a U, the gap in r²SCAN+rVV10 of a compound with moments on an open d shell can be several times too narrow.", "r²SCAN+rVV10 can choose the wrong magnetic order, or give one to a crystal that really has none."], "caution": "The crystal's structure or ground state is in some doubt; see the notes after the results.", "values": {"sites": {"Ru": {"Vzz_1e21_V_per_m2": -10.9, "asymmetry": 0.2, "isotope": "101Ru", "quadrupole_coupling_size_MHz": 122, "highest_NQR_line_MHz": 36.2}, "O": {"Vzz_1e21_V_per_m2": 2.93, "asymmetry": 0.03, "Vzz_axis": "along b (towards a neighbouring Ru)", "isotope": "17O", "quadrupole_coupling_size_MHz": 1.81, "highest_NQR_line_MHz": 0.544}, "F": {"Vzz_1e21_V_per_m2": -13.5, "asymmetry": 0.78}}}, "structure": {"cell": {"a": 3.139, "b": 3.636, "c": 8.354}, "sites": [["Ru", "2a", 0, 0, 0], ["O", "2d", 0.5, 0, 0.5], ["F", "4j", 0.5, 0, 0.1519]], "relaxed_in": "r²SCAN+rVV10", "starting_structure": "a calculated one from the Open Quantum Materials Database"}, "ground_state": {"method": "r²SCAN+rVV10", "program": "dft", "energy_above_hull_meV_per_atom": 32, "magnetic_order": "antiferromagnetic"}, "notes_on_the_results": {"notes": ["By Löwdin's projections, O's p orbital along the axis of Vzz holds 1.52 electrons, and the two across it 1.60 each on average. These counts move charge from anions to cations, so they compare only between sites with like neighbours, and to about 0.03 electron. In our tests an imbalance of under 0.2 electron followed the gradient poorly.", "The remaining notes are on the crystal's structure and ground state.", "The ground state leaves out spin–orbit coupling, which is strong on Ru, and can change or remove the moments, and with them the order and any gap."]}, "run_times": {"this_property": ["r²SCAN+rVV10 single point with electric field gradients (8 atoms, 448 k-points, spin-polarised): 13 s on 16 vCPUs (AMD EPYC).", "r²SCAN+rVV10 single point (8 atoms, 448 k-points, spin-polarised): 14 s on 16 vCPUs (AMD EPYC).", "Together these used 7.2 vCPU-minutes."]}}